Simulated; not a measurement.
{"formula": "Sr2SnSe2S2", "space_group": "P2_1/m", "property": "relaxed structure and formation energy", "method": {"name": "r²SCAN+rVV10", "program": "dft", "known_error": "On compounds with a large volume per atom in our tests, it missed measured formation enthalpies by 0.06 eV per atom and volumes by 1.7% on average. Its competing phases and elements may have used any of our builds. Put on one zero, their energies agreed within 0.13 meV per atom in nine of ten, but about one magnetic run in fifty ended in another state."}, "notes": ["The values with spin–orbit coupling rest on a further run, with no atom moved. All the others leave it out.", "The hull is built from a list of measured and predicted phases of these elements, in the same method. Most of those were relaxed by a learned potential and then loosely by DFT, which in a few left the potential's cell as it was.", "A label such as Sr1 counts that element's sites, in the structure's order.", "Our list of phases has no other structure of this formula, so none was compared.", "The gap in r²SCAN+rVV10 is typically 20 to 30% too narrow, by our tests."], "caution": "Some of these results are doubtful; see the notes after them.", "structure": {"cell": {"a": 7.109, "b": 6.882, "c": 8.317, "beta": 107.14}, "sites": [["Sr", "2e", 0.2206, 0.25, 0.0589], ["Sr", "2e", 0.2201, 0.25, 0.5516], ["Sn", "2e", 0.7567, 0.25, 0.1888], ["Se", "2e", 0.5773, 0.25, 0.4035], ["Se", "2e", 0.5699, 0.25, 0.8848], ["S", "4f", 0.005, 0.4923, 0.7508]], "relaxed_in": "r²SCAN+rVV10", "before_relaxation": {"source": "a guess, made by putting other elements into a known structure and scaling its cell", "space_group": "P2_1/m", "cell": {"a": 6.873, "b": 6.715, "c": 8.86, "beta": 108.31}, "sites": [["Sr", "2e", 0.2143, 0.25, 0.0461], ["Sr", "2e", 0.2638, 0.25, 0.5654], ["Sn", "2e", 0.7962, 0.25, 0.2091], ["Se", "2e", 0.5963, 0.25, 0.3673], ["Se", "2e", 0.6379, 0.25, 0.9457], ["S", "4f", 0.0112, 0.5036, 0.7357]]}}, "values": {"formation_energy_eV_per_atom": -1.573, "energy_above_hull_meV_per_atom": 40, "cohesive_energy_eV_per_atom": 4.27, "band_gap_eV": 1.87, "gap_is_direct": true, "least_direct_gap_eV": 1.87, "density_g_per_cm3": 4.41, "volume_Å3_per_atom": 27.77, "magnetic_order": "none", "formation_energy_with_spin_orbit_eV_per_atom": -1.571, "band_gap_with_spin_orbit_eV": 1.85, "least_direct_gap_with_spin_orbit_eV": 1.85, "dimensions_of_bonding": 3, "is_polar": false, "nearest_neighbours_Å": {"Sn–S": 2.4, "Sn–Se": 2.48, "Sr–S": 3.06}, "neighbours": {"Sr1": "4 S (2 at 3.06 and 2 at 3.12 Å), 4 Se (2 at 3.22 and 2 at 3.72 Å) and 1 Sn at 3.64 Å [1 more Se at 4.42 Å]", "Sr2": "4 S (2 at 3.06 and 2 at 3.11 Å) and 4 Se (2 at 3.13 and 2 at 3.71 Å) [1 more Se at 4.37 Å]", "Sn": "2 S at 2.40 Å and 2 Se at 2.48 and 2.49 Å [SnS₂Se₂ tetrahedron, angles 95 to 120°]", "Se1": "1 Sn at 2.48 Å and 4 Sr (1 at 3.13, 1 at 3.22 and 2 at 3.71 Å)", "Se2": "1 Sn at 2.49 Å and 4 Sr (1 at 3.13, 1 at 3.22 and 2 at 3.72 Å)", "S": "1 Sn at 2.40 Å and 4 Sr (2 at 3.06, 1 at 3.11 and 1 at 3.12 Å)"}, "lowest_mixture_of_other_formulas": [{"formula": "SrS", "space_group": "Fm-3m", "share_of_atoms": 0.571, "formation_energy_eV_per_atom": -2.489, "structure_is_from": "the Materials Project"}, {"formula": "SnSe2", "space_group": "P-3m1", "share_of_atoms": 0.429, "formation_energy_eV_per_atom": -0.443, "structure_is_from": "the Materials Project"}], "energy_above_that_mixture_meV_per_atom": 40}, "notes_on_the_results": {"notes": ["DFT reaches this structure both by itself and after a learned potential has taken the relaxation's first steps. No distortion of lower symmetry was looked for, except any that an order of spins or orbitals brings, so the crystal may be unstable against one.", "The crystal's relaxation moved far from the starting structure.", "Through its 4 Se and 4 S, Sr1 shares faces with 2 Sr, edges with 6 Sr and 4 Sn, and corners with 6 Sr. Through its 4 Se and 4 S, Sr2 shares faces with 2 Sr, edges with 6 Sr and 3 Sn, and corners with 6 Sr and 2 Sn. Through its 2 Se and 2 S, Sn shares edges with 7 Sr, and corners with 2 Sr.", "The formation energy is relative to fcc Sr (ferromagnetic in r²SCAN+rVV10, unlike the real metal; the moments lower that metal by about 8 meV per Sr atom), grey Sn, trigonal Se and orthorhombic S₈.", "No moments survive from a start with parallel spins.", "The band gap is direct, at Γ."]}, "run_times": {"relaxation_and_ground_state": ["The learned potential PET-MAD, first guess at the structure, which DFT may not use (14 atoms): 14 s on 4 vCPUs (AMD EPYC).", "r²SCAN+rVV10 single point, 3 runs (14 atoms): from 16 s (3×3×3 k-mesh) to 25 s (24 k-points, spin-polarised) on 4 vCPUs (AMD EPYC), summing to 60 s.", "r²SCAN+rVV10 single point (14 atoms, 96 k-points): 11 s on 16 vCPUs (AMD EPYC).", "r²SCAN+rVV10 relaxation, 3 runs (14 atoms): from 8 s (3×3×3 k-mesh, 2 steps) to 15 s (3×3×3 k-mesh, 7 steps) on 16 vCPUs (AMD EPYC), summing to 34 s.", "r²SCAN+rVV10 single point with band energies, 2 runs (14 atoms, 24 k-points): 8 s (bands at 21 k-points) and 17 s (bands at 84 k-points) on 16 vCPUs (AMD EPYC).", "r²SCAN+rVV10+SOC single point with band energies (14 atoms, 3×3×3 k-mesh, bands at 12 k-points): 17 s on 16 vCPUs (AMD EPYC).", "Together these used 28 vCPU-minutes."]}}